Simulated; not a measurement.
{"formula": "AgCuCr4Se8", "space_group": "F-43m", "property": "lattice thermal conductivity", "of": {"temperature_K": 600}, "method": {"name": "the phonons' Boltzmann equation with three-phonon, four-phonon and isotope scattering but none by electrons or spins, and wave-like tunnelling between branches, on forces from r²SCAN", "program": "The DFT code, phono3py 4.13 and FourPhonon 1.3, with our own scripts for the force constants", "known_error": "In our test on six metals, against the lattice's part in published calculations that have the electrons' scattering, three came within 15% and three were about 2 to 4 times too high, and four carbides and nitrides that we checked for their high values were 4 to 9 times too high."}, "notes": ["Ag and Cu are ordered here on sites with like surroundings, over which a real sample may mix them at random. The conductivity is the ordered model's. Scattering by disorder is left out, so the disordered alloy's may be several times lower, above all where it mixes unlike masses.", "The conductivity is a mean over directions, for the perfect lattice as it is at 0 K, whether or not that survives to this temperature.", "The force constants were fitted to the forces in 56 randomly displaced supercells, without the long-range forces of Born charges, which need a gap.", "The forces are those of the ferromagnetic state that was calculated, at 0 K. Heat that the spins carry is left out, and so is their scattering of phonons. That scattering would lower the lattice's part, above all where the spins are disordered.", "In r²SCAN the crystal has no gap, or one of under 0.1 eV. Heat that electrons carry, which is most of a good metal's, is left out, and so is their scattering of phonons. In our test, InAs, InSb and black phosphorus, whose calculated gaps are under 0.1 eV, came within 13% of their measured conductivities. Cu, TiC and θ-TaN came within 15% of the lattice's part in published calculations that have that scattering, but W was 4 times as high. Al was about 2 to 3.5 times as high as published even without it. TiN, HfN, TaC and NbC, which were checked for their high values, were 4 to 9 times as high as published lattice parts.", "The strongest bonds set the cubic forces' share, which says little of a loosely held atom.", "The carriers' medians are weighted by the heat that each mode carries, and that of the free path needn't be the product of the other two. These medians follow whichever modes still carry the heat, so more scattering can raise them.", "Branches are counted from the lowest at each wavevector.", "The phonons' mesh has 729 wavevectors, and a listed mode's share of the heat is that of all its equivalent wavevectors together. The modes nearest Γ also stand for the longer waves that the mesh misses, so their shares, and those of the lowest frequencies, depend on the mesh.", "Tunnelling between branches is in the conductivity, and is left out of the shares of the heat and of the medians.", "An element's sites are numbered in the order in which the structure lists them.", "The heat capacity and the diffusivity too are the vibrations' alone.", "The supercells' electrons are smeared by 0.2 eV, which weakens any anomaly that comes from the Fermi surface.", "Wavevectors q are in the reciprocal axes of the conventional cell.", "The remaining notes are on the crystal's structure and ground state.", "Without a U, r²SCAN can turn an insulating sulfide or selenide with moments into a metal, as r²SCAN did GaV₄S₈ in our tests, though most such metals had no gap in HSE06 either.", "r²SCAN can give a metal moments that are too large, or that the real one lacks, and can choose the wrong order."], "caution": "Some of these results are doubtful; see the notes after them.", "values": {"conductivity_W_per_m_K": 2.6, "isotopically_pure_conductivity_W_per_m_K": 2.6, "conductivity_in_100_nm_grains_W_per_m_K": 1.8, "frequency_below_which_heat_is_carried_in_100_nm_grains_cm-1": {"50%": 44, "90%": 124}, "percent_of_heat_by_the_lowest_three_branches_in_100_nm_grains": 72, "lattice_thermal_diffusivity_mm2_per_s": 1.3, "isochoric_heat_capacity_MJ_per_m3_K": 1.96, "heat_carriers": {"median_free_path_nm": 37, "median_speed_km_per_s": 1.9, "median_lifetime_ps": 15, "percent_of_heat_capacity_that_carries_half_the_heat": 0.75}, "frequency_below_which_heat_is_carried_cm-1": {"50%": 34, "90%": 105}, "percent_of_heat_by_frequency_cm-1": {"0 to 20": 18, "20 to 40": 37, "40 to 60": 22, "60 to 80": 7, "80 to 100": 5, "100 to 120": 4, "120 to 140": 3, "over 140": 4}, "percent_of_heat_by_branch": {"1": 25, "2": 31, "3": 25, "4": 2, "5": 1, "6": 0, "7 to 42": 15}, "modes_that_carry_the_most_heat": [{"branch": 3, "at": "q = (1/9, 1/9, 1/9)", "equivalent_wavevectors": 8, "frequency_cm-1": 26, "speed_km_per_s": 4.3, "lifetime_ps": 39, "percent_of_heat": 8.3}, {"branch": 1, "at": "q = (1/9, 1/9, 1/9)", "equivalent_wavevectors": 8, "frequency_cm-1": 12, "speed_km_per_s": 1.9, "lifetime_ps": 110, "percent_of_heat": 4.6}, {"branch": 2, "at": "q = (1/9, 1/9, 1/9)", "equivalent_wavevectors": 8, "frequency_cm-1": 12, "speed_km_per_s": 1.9, "lifetime_ps": 110, "percent_of_heat": 4.6}, {"branch": 3, "at": "q = (2/9, 0, 0)", "equivalent_wavevectors": 6, "frequency_cm-1": 29, "speed_km_per_s": 4.1, "lifetime_ps": 27, "percent_of_heat": 3.8}, {"branch": 3, "at": "q = (1/3, 1/9, 1/9)", "equivalent_wavevectors": 24, "frequency_cm-1": 48, "speed_km_per_s": 3.9, "lifetime_ps": 10.0, "percent_of_heat": 3.7}, {"branch": 2, "at": "q = (2/9, 0, 0)", "equivalent_wavevectors": 6, "frequency_cm-1": 15, "speed_km_per_s": 2.1, "lifetime_ps": 94, "percent_of_heat": 3.3}, {"branch": 1, "at": "q = (2/9, 0, 0)", "equivalent_wavevectors": 6, "frequency_cm-1": 15, "speed_km_per_s": 2.1, "lifetime_ps": 94, "percent_of_heat": 3.3}, {"branch": 3, "at": "q = (2/9, 2/9, 0)", "equivalent_wavevectors": 12, "frequency_cm-1": 42, "speed_km_per_s": 4.0, "lifetime_ps": 14, "percent_of_heat": 3.1}], "heat_capacity_weighted_anharmonic_linewidth_percent_of_frequency": 2.1, "cubic_forces_at_classical_thermal_displacements_percent_of_harmonic": 28, "four_phonon_percent_of_heat_carrying_phonons_scattering": 14, "tunnelling_percent_of_conductivity": 8}, "structure": {"cell": {"a": 10.527}, "sites": [["Ag", "4a", 0, 0, 0], ["Cu", "4c", 0.25, 0.25, 0.25], ["Cr", "16e", 0.6241, 0.6241, 0.6241], ["Se", "16e", 0.3824, 0.3824, 0.3824], ["Se", "16e", 0.8618, 0.8618, 0.8618]], "relaxed_in": "r²SCAN", "starting_structure": "a guess, made by putting other elements into another crystal's structure, and relaxing or resizing it with learned potentials"}, "ground_state": {"method": "r²SCAN", "program": "dft", "energy_above_hull_meV_per_atom": 8, "magnetic_order": "ferromagnetic"}, "notes_on_the_results": {"notes": ["Its phonons live so long that scattering by electrons, which is left out, may well dominate. So the conductivity may be several times too high, and fall too fast with temperature.", "The conductivity would be 16% higher without four-phonon scattering, and unchanged in the relaxation-time approximation.", "Our own correction for the longest sound waves, which phono3py's mesh samples poorly, gives 13% of the conductivity.", "The grains' walls are taken to scatter every phonon. The conductivity in grains includes 0.21 W/(m K) of tunnelling, which was calculated again with the walls' scattering added to the modes' widths.", "Tunnelling isn't calculated again for the mean values without four-phonon scattering and with one isotope of each element, but is held at 0.21 W/(m K).", "By the fitted force constants, the lowest optical mode at Γ is 79 cm⁻¹, with 53% of its kinetic energy on Ag, 37% on Se (24% on Se2 and 13% on Se1) and 10% on Cr; and the lowest mode of the waves that double the cell, at L, is 43 cm⁻¹, moving the atoms mostly across the wavevector, with 63% of its kinetic energy on Se (36% on Se2 and 27% on Se1), 21% on Cr and 14% on Ag. A mode can be low because its atoms are heavy, so these shares needn't show which atom is held most loosely.", "A separate calculation of its harmonic spectrum, by frozen waves, found no imaginary mode at its own wavevectors.", "The remaining notes are on the crystal's structure and ground state.", "The ground state's Fermi level lies about 0.6 eV below a gap of about 0.5 eV, with 2 holes between them for every 14 atoms."]}, "run_times": {"this_property": ["Drawing of randomly displaced supercells: 2 s on 4 vCPUs (AMD EPYC).", "r²SCAN single point, 60 runs (spin-polarised): from 60 s (42 atoms, 24 k-points) to 3.0 min (70 atoms, 16 k-points) on 16 vCPUs (AMD EPYC), summing to 1.9 h.", "phono3py and FourPhonon, phonon Boltzmann transport with three-phonon scattering and randomly sampled four-phonon processes, after a fit of force constants to given forces (14 atoms, 729 three-phonon q-points): 1.8 min on 16 vCPUs (AMD EPYC).", "Together these used 31 vCPU-hours."]}}